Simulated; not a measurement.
{"fragment": "P", "formula": "P", "face": "CoSi₂(111)", "about": "Part of a network of reactions for the thermal atomic layer deposition of CoSi2 on itself. The slab was cut from the crystal at rev-vdW-DF2's lattice (a = 5.349 Å), and is 10.7 Å thick, with its lowest 50% of atoms held and Si outermost. In rev-vdW-DF2 it had the lowest surface energy of 18 endings of 9 low-index faces that aren't polar, each in its smallest cell, at chemical potentials midway between those of the film's equilibria with its two neighbouring solids. In rev-vdW-DF2's tests of this slab with Cl, CO and an adatom, a finer k-mesh than the energies' moved an energy of adsorption by up to 0.02 eV (1.6%), a wider cell (where the site was the same) by 0.01 eV (1.2%), and more held layers by 0.09 eV (7.5%), where the percentages are of those energies' mean size.", "method": "Plane-wave PAW DFT. rev-vdW-DF2 made the structures and vibrations, from starts that learned potentials proposed, and r²SCAN+rVV10, optB88-vdW and RPBE are single points on those structures. optB88-vdW is close kin to rev-vdW-DF2, so their agreement shows little, and RPBE has no dispersion, so it binds large fragments too weakly. A star marks what is adsorbed. Each fragment is alone in its cell on a clean face, where a film that grows is crowded and rough. Energies are electronic, with no zero-point energy unless they say so. The slab is Co36Si72, with its lowest 54 atoms held, in a cell of 1.12 nm² by 25 Å, with a dipole correction. Its k-mesh is 2×2 shifted for structures and 3×3 shifted for energies, which are extrapolated from a Gaussian smearing of 0.2 eV. Each energy had a search for lower electronic states. rev-vdW-DF2's also tested for a magnet, and the other methods have spin only where it found one. Free molecules and solids were relaxed in rev-vdW-DF2 too, in cells and meshes of their own, and each method has one cutoff for them and the slab. Atoms count as bonded within 1.22 times the sum of their covalent radii plus 0.1 Å, and hollows of different stacking aren't told apart. Wavenumbers are with the slab held still, so by the reduced mass the stretch of a bond to one of its atoms is too low, by up to about half where that atom is much the lighter.", "search": "The learned potential PET-MAD relaxed 32 starts, which were made by docking it at random sites. Another learned potential relaxed 48 more starts. DFT relaxed 2 of the proposed structures.", "known_errors": ["Against 9 binding energies of H, O and small molecules on Ru, Rh and Ir, derived from measurements, the mean absolute error was 0.33 eV (29% of the mean size) in rev-vdW-DF2, 0.49 (43%) in r²SCAN+rVV10, 0.33 (29%) in optB88-vdW and 0.29 (25%) in RPBE. In rev-vdW-DF2, all of them were too strong. RPBE's error is mostly that of NH₃ and two alkanes, which it binds too weakly or not at all. In rev-vdW-DF2, 7 differences between them of over 0.2 eV (0.61 on average) were 25% off, and 100% had the right sign. So rev-vdW-DF2 missed our pass mark (0.2 eV and 25%, with differences under 50% off and 85% right in sign). Trends between faces are barely tested. No measured case had a halogen, a precursor or a large ligand, or was on Mo or a compound.", "No measured case had B, Si, P, a bare cluster or a C–C scission, and the error in an energy of formation grows with each atom.", "A random 75 early fragments were searched again, about three times as hard and from another seed. In rev-vdW-DF2 that found a state over 0.1 eV lower (3% of a mean formation energy) in 6 of them, by at most 0.8 eV. The larger ones among them had had about 50 to 65 starts on PET-MAD, where later ones have 112."], "formation_energy_eV": {"reaction": "PH3(g) → P* + 1.5 H2(g)", "rev-vdW-DF2": -0.62, "r²SCAN+rVV10": -0.6, "optB88-vdW": -0.59, "RPBE": -0.34, "range": "0.28 eV, 52% of their mean size (0.03 eV without RPBE)", "signs": "agree"}, "in_rev-vdW-DF2": {"bonded": "P to 1 Co and 3 Si", "bonds_to_the_slab_Å": {"P1–Co(s)": [2.29], "P1–Si(s)": [2.43, 2.43, 2.43]}, "bader_charge_e": -0.64, "work_function_eV": {"clean": 5.15, "with_it": 5.17}, "d_band_centre_of_the_bonded_atoms_when_clean_eV": -1.26, "largest_move_of_a_slab_atom_Å": 0.27, "wavenumbers_cm-1": "189 189 298", "poses_and_their_eV_above_it_on_the_structures_mesh": [["P to 1 Co and 3 Si", 0.0], ["P to 2 Co and 4 Si", 0.17]], "structure_Å": "P1 0.00 0.00 1.35; Co(s) 0.00 0.00 -0.94; Si(s) -1.82 -1.04 0.12; Si(s) 1.81 -1.05 0.11; Si(s) -0.01 2.10 0.12"}, "run_times": ["a search for a fragment's poses with the learned potential PET-MAD (109 atoms): 120 s on 16 vCPUs (Intel Xeon).", "relaxations with a learned potential, and not DFT (109 atoms): 4 s on one shared H100.", "rev-vdW-DF2 relaxation of a slab, 3 runs (108 to 109 atoms): 32 to 204 s each on 16 vCPUs (AMD EPYC, Intel Xeon).", "rev-vdW-DF2 single point on a slab, with a search for lower electronic states, 3 runs (108 to 109 atoms): 21 to 366 s each on 16 vCPUs (AMD EPYC, Intel Xeon).", "r²SCAN+rVV10 single point on a slab, with a search for lower electronic states, 2 runs (108 to 109 atoms): 135 to 212 s each on 16 vCPUs (AMD EPYC).", "optB88-vdW single point on a slab, with a search for lower electronic states, 2 runs (108 to 109 atoms): 38 to 104 s each on 16 vCPUs (AMD EPYC, Intel Xeon).", "RPBE single point on a slab, with a search for lower electronic states, 2 runs (108 to 109 atoms): 31 to 47 s each on 16 vCPUs (AMD EPYC).", "rev-vdW-DF2 force constants of an adsorbate by finite differences in the DFT code (109 atoms): 69 s on 16 vCPUs (AMD EPYC)."]}